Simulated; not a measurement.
{"material": "amorphous SiO₂/largely crystalline HfO₂ with an oxide layer of 75% Sn and 25% C", "family": "dipole layers between amorphous silica and largely crystalline hafnia", "design": {"dopant": "C", "codopant": "Sn", "share": 75}, "added_cations_1e14_per_cm2": {"C": 1.81, "Sn": 5.44}, "method": "Learned potentials made this structure. NEP89 quenched the two films, and PET-MAD relaxed them, and then, with every mass set to 25 u, melted the middle of the stack at 5000 K, held it at 3200 K for 4.5 ps, cooled it to 1400 K in 9 ps and then to 100 K, and relaxed it. r²SCAN at 500 eV (PAW, Γ point, dipole correction) then relaxed it for up to 12 steps, towards 0.12 eV/Å. Atoms tagged 0 stayed where the potentials put them, and those tagged 2 moved as one body. The undoped stacks' and crystalline oxides' values were calculated beforehand in the DFT code, with the same PAW files. A threshold shift is the vacuum step of a blank, which is the same stack with a layer of HfO₂, less this stack's. In trials with C alone, no chain of bonds joined the silica to the hafnia in 12 of 16 cells. The shift of such a cell is that of two separate faces with the oxide between them, and not of a bonded gate stack. About half of the carbon was free CO₂.", "check_against_measurements": "This method missed its check: for six elements, differences between mean shifts were 0.32 V off, where 0.25 was allowed and predicting no change gives 0.44. That supports a large change's direction, and not its size. The other quantities are unchecked. No measured shift was compared for C. No measured shift was compared for Sn.", "limits": "There is no silicon channel, gate metal or fixed charge, and the layer was put at the interface by hand. The potentials have no explicit long-range electrostatics. PET-MAD's energies favour large dipoles more than r²SCAN's do, so it probably exaggerates differences between layers. The slab's free faces can set its gap. The melt's height is fixed by an assumed volume for each oxide, which the added thickness mostly repeats.", "note": "This is one small glass. Its step scatters from glass to glass by 0.6 to 1.2 V, depending on the layer, so only the mean of many is a prediction. A state's shares are as the DFT code divides it among the atoms, and another division would give other shares.", "zero_of_the_shifts": "The blank only adds HfO₂ to HfO₂, which should shift nothing, yet its vacuum step lies 0.26 ± 0.05 V from that of the stack with no layer, for an unknown cause. So the zero of these shifts is unsure by about that much, and those from the blank were mostly more negative than the measured ones. This layer's mean shift is negative from the blank and positive from the stack with no layer, so the calculation doesn't show which way it moves a threshold.", "threshold_shift_of_all_cells_V": {"mean": -0.036, "standard_error": 0.083, "cells": 109, "mean_from_the_stack_with_no_layer": 0.243}, "r2SCAN": {"vacuum_step_hafnia_less_silica_eV": -0.574, "slab_gap_eV": 2.851, "highest_filled_state_shares": {"O": 0.95, "Si": 0.0, "Hf": 0.04, "C": 0.0, "Sn": 0.01}, "lowest_empty_state_shares": {"O": 0.58, "Si": 0.0, "Hf": 0.07, "C": 0.0, "Sn": 0.34}, "threshold_shift_V": -0.887, "largest_force_left_eV_per_angstrom": 0.08, "dopants": {"C": {"effective_coordination_number": 2.88, "oxygen_bond_angstrom": 1.274, "share_of_its_oxygens_on_Si": 0.33, "share_of_its_oxygens_on_Hf": 0.33}, "Sn": {"effective_coordination_number": 5.08, "oxygen_bond_angstrom": 2.044, "share_of_its_oxygens_on_Si": 0.08, "share_of_its_oxygens_on_Hf": 0.83}}, "Si_O_Si_bridges": 46, "oxygens_on_one_Si": 4, "O_O_bonds": 0}, "structure_from_the_learned_potentials": {"cell_angstrom": [10.5, 10.5, 30.0], "elements": "O Si O O O O O O O O O O O Si Si Si O O Si Si O O O O Si Si O Si Si O Si O Si O O O O Si O Si Si O O O Si O O O O O Si O O O O O O O Si O Si O Si O O Si Si Si Si O O O Hf O O Hf Hf O O O O O O O O O O O O Hf O O O Hf O Hf O O O O O O Hf O Hf O O Hf Hf Hf O O Hf O O O Hf Hf O O O O Hf O Hf Hf O Hf O Hf O Hf O O Hf Hf O O O Hf O O O Hf C Sn O O Sn Sn O O O O O O O O O C O O O Sn O O Sn Sn", "tags": "011001110001000011001101111100011001001110000010100101100001111000110011111211222221112122211112112122211122112122221122112121221122211222111212111111111111111111111111", "positions_angstrom": [[9.02, 7.674, 6.237], [8.108, 7.757, 12.249], [3.285, 6.786, 10.838], [6.569, 7.898, 8.847], [5.704, 0.952, 7.888], [3.552, 8.791, 12.454], [7.28, 6.403, 12.635], [2.57, 1.913, 9.541], [7.184, 9.766, 6.299], [5.627, 4.313, 5.671], [6.888, 3.154, 7.555], [1.221, 3.039, 11.512], [9.786, 10.264, 6.196], [10.114, 6.482, 6.575], [3.222, 9.884, 6.517], [6.782, 3.162, 5.927], [9.659, 7.602, 12.828], [1.893, 6.894, 13.089], [4.653, 4.762, 6.936], [9.652, 3.538, 6.211], [5.734, 5.946, 10.564], [0.734, 6.733, 10.732], [3.261, 10.345, 8.069], [5.974, 2.658, 9.924], [5.915, 5.668, 12.145], [2.08, 6.259, 9.923], [2.185, 10.001, 10.466], [0.445, 6.683, 12.347], [9.175, 4.836, 8.833], [6.327, 1.685, 5.436], [5.993, 0.391, 6.364], [7.175, 10.189, 10.286], [2.458, 9.935, 12.073], [0.166, 2.249, 6.07], [3.303, 5.57, 6.512], [0.046, 5.147, 12.653], [5.41, 5.811, 7.902], [2.508, 6.942, 6.929], [7.158, 9.056, 12.61], [5.488, 2.723, 11.454], [7.719, 8.847, 9.523], [2.224, 7.022, 8.521], [3.272, 8.268, 6.436], [9.987, 6.098, 8.167], [8.67, 9.215, 6.727], [1.891, 0.118, 5.895], [8.389, 7.882, 10.647], [4.352, 3.371, 7.773], [8.868, 0.419, 12.29], [10.084, 5.055, 5.764], [0.534, 0.724, 6.599], [9.758, 4.315, 10.239], [1.067, 7.062, 6.217], [1.049, 9.685, 12.756], [10.33, 1.95, 13.937], [8.748, 9.251, 8.349], [8.274, 3.358, 5.355], [9.363, 3.619, 7.794], [5.638, 2.512, 8.361], [3.923, 3.155, 11.324], [7.372, 0.045, 11.878], [4.628, 6.304, 12.945], [10.362, 3.902, 11.658], [4.597, 10.316, 5.797], [0.81, 0.624, 8.228], [6.348, 6.304, 9.102], [2.511, 3.185, 10.515], [3.355, 7.179, 12.396], [2.168, 0.381, 9.118], [7.698, 5.417, 9.097], [6.039, 1.07, 15.698], [2.26, 4.631, 9.777], [7.163, 7.784, 18.805], [3.182, 0.852, 12.526], [7.206, 4.128, 21.012], [1.972, 0.831, 24.212], [0.223, 2.425, 18.263], [3.945, 9.361, 16.465], [3.721, 7.229, 24.644], [3.72, 10.036, 24.584], [7.219, 10.038, 24.592], [7.222, 1.98, 24.643], [3.721, 4.787, 24.59], [8.963, 9.146, 19.053], [3.783, 3.624, 20.971], [5.634, 6.655, 19.627], [8.961, 4.834, 22.636], [0.324, 8.916, 20.925], [8.97, 7.555, 22.828], [8.97, 0.833, 24.214], [5.47, 10.082, 22.631], [7.26, 9.229, 17.211], [0.655, 9.939, 15.701], [5.536, 10.357, 20.448], [0.244, 0.931, 20.09], [1.971, 6.081, 24.216], [5.429, 3.901, 18.868], [2.064, 9.072, 18.723], [8.96, 10.082, 22.63], [5.276, 1.063, 18.562], [7.219, 4.789, 24.598], [5.47, 4.833, 22.635], [5.472, 0.832, 24.216], [10.286, 7.915, 17.321], [5.354, 4.917, 20.596], [3.633, 8.886, 20.915], [3.721, 1.977, 24.642], [0.222, 3.418, 23.116], [6.149, 2.54, 14.53], [1.834, 4.96, 20.6], [1.969, 4.829, 22.634], [5.302, 9.001, 18.868], [3.723, 8.667, 23.113], [1.972, 2.303, 22.825], [5.471, 7.554, 22.831], [1.968, 10.078, 22.629], [3.706, 7.539, 19.247], [9.083, 4.763, 20.466], [0.219, 10.037, 24.582], [0.222, 7.229, 24.642], [7.109, 8.893, 20.917], [0.212, 6.131, 20.75], [0.222, 8.666, 23.112], [2.024, 3.605, 19.077], [7.221, 3.423, 23.119], [8.935, 10.446, 20.553], [7.222, 7.231, 24.645], [3.722, 3.418, 23.116], [9.296, 3.582, 18.924], [5.502, 5.04, 17.186], [0.223, 1.978, 24.641], [8.97, 6.084, 24.22], [5.473, 2.305, 22.83], [0.247, 3.647, 21.097], [9.304, 9.576, 16.853], [5.472, 6.082, 24.22], [8.971, 2.306, 22.828], [0.22, 4.788, 24.587], [6.804, 6.482, 17.34], [10.497, 7.592, 19.273], [4.234, 2.264, 13.837], [1.971, 7.552, 22.827], [3.512, 6.155, 20.665], [7.221, 8.672, 23.116], [3.397, 1.288, 13.79], [2.233, 4.868, 17.373], [3.572, 0.969, 20.403], [9.736, 0.926, 17.478], [10.13, 10.378, 13.873], [2.216, 10.166, 16.849], [0.702, 3.824, 16.799], [8.196, 2.448, 14.282], [3.754, 3.585, 17.064], [1.732, 6.33, 18.791], [2.191, 1.314, 17.934], [2.81, 0.788, 14.737], [9.141, 3.09, 12.416], [3.838, 6.232, 17.393], [6.077, 3.996, 12.37], [9.227, 2.478, 13.573], [6.265, 1.375, 12.188], [8.704, 9.691, 14.942], [7.25, 0.92, 20.461], [3.783, 2.437, 18.864], [6.052, 4.164, 15.507], [8.667, 6.561, 19.473], [1.931, 10.265, 20.478], [5.589, 10.255, 17.086]]}, "structure_after_r2SCAN": {"cell_angstrom": [10.5, 10.5, 30.0], "elements": "O Si O O O O O O O O O O O Si Si Si O O Si Si O O O O Si Si O Si Si O Si O Si O O O O Si O Si Si O O O Si O O O O O Si O O O O O O O Si O Si O Si O O Si Si Si Si O O O Hf O O Hf Hf O O O O O O O O O O O O Hf O O O Hf O Hf O O O O O O Hf O Hf O O Hf Hf Hf O O Hf O O O Hf Hf O O O O Hf O Hf Hf O Hf O Hf O Hf O O Hf Hf O O O Hf O O O Hf C Sn O O Sn Sn O O O O O O O O O C O O O Sn O O Sn Sn", "tags": "011001110001000011001101111100011001001110000010100101100001111000110011111211222221112122211112112122211122112122221122112121221122211222111212111111111111111111111111", "positions_angstrom": [[9.02, 7.674, 6.237], [8.074, 7.786, 12.244], [3.257, 6.82, 10.847], [6.569, 7.898, 8.847], [5.704, 0.952, 7.888], [3.49, 8.836, 12.471], [7.257, 6.422, 12.616], [2.555, 1.916, 9.545], [7.184, 9.766, 6.299], [5.627, 4.313, 5.671], [6.888, 3.154, 7.555], [1.191, 3.053, 11.514], [9.786, 10.264, 6.196], [10.114, 6.482, 6.575], [3.222, 9.884, 6.517], [6.782, 3.162, 5.927], [9.625, 7.628, 12.822], [1.861, 6.927, 13.09], [4.653, 4.762, 6.936], [9.652, 3.538, 6.211], [5.71, 5.963, 10.553], [0.713, 6.76, 10.73], [3.261, 10.345, 8.069], [5.95, 2.677, 9.923], [5.885, 5.698, 12.137], [2.061, 6.277, 9.931], [2.156, 9.99, 10.451], [0.415, 6.714, 12.345], [9.175, 4.836, 8.833], [6.327, 1.685, 5.436], [5.993, 0.391, 6.364], [7.136, 10.207, 10.252], [2.388, 9.968, 12.067], [0.166, 2.249, 6.07], [3.303, 5.57, 6.512], [0.036, 5.174, 12.65], [5.41, 5.811, 7.902], [2.508, 6.942, 6.929], [7.096, 9.072, 12.564], [5.447, 2.75, 11.452], [7.705, 8.862, 9.518], [2.224, 7.022, 8.521], [3.272, 8.268, 6.436], [9.987, 6.098, 8.167], [8.67, 9.215, 6.727], [1.891, 0.118, 5.895], [8.38, 7.91, 10.647], [4.352, 3.371, 7.773], [8.805, 0.453, 12.255], [10.084, 5.055, 5.764], [0.534, 0.724, 6.599], [9.746, 4.32, 10.242], [1.067, 7.062, 6.217], [0.97, 9.731, 12.73], [10.229, 1.962, 13.958], [8.748, 9.251, 8.349], [8.274, 3.358, 5.355], [9.363, 3.619, 7.794], [5.638, 2.512, 8.361], [3.891, 3.204, 11.297], [7.314, 0.067, 11.846], [4.604, 6.349, 12.936], [10.334, 3.918, 11.674], [4.597, 10.316, 5.797], [0.81, 0.624, 8.228], [6.348, 6.304, 9.102], [2.475, 3.2, 10.509], [3.325, 7.224, 12.403], [2.168, 0.381, 9.118], [7.698, 5.417, 9.097], [5.887, 1.086, 15.666], [2.226, 4.651, 9.775], [6.817, 7.809, 18.722], [3.109, 0.894, 12.474], [6.842, 4.172, 20.951], [1.608, 0.916, 24.158], [-0.124, 2.481, 18.204], [3.654, 9.494, 16.303], [3.357, 7.314, 24.59], [3.356, 10.121, 24.531], [6.855, 10.123, 24.538], [6.858, 2.065, 24.589], [3.357, 4.872, 24.536], [8.61, 9.183, 18.996], [3.411, 3.696, 20.92], [5.291, 6.719, 19.601], [8.597, 4.919, 22.582], [-0.02, 8.971, 20.86], [8.606, 7.64, 22.775], [8.606, 0.918, 24.161], [5.106, 10.167, 22.577], [6.952, 9.241, 17.113], [0.446, 9.908, 15.653], [5.194, 10.417, 20.39], [-0.099, 0.974, 20.02], [1.607, 6.166, 24.163], [5.058, 3.942, 18.818], [1.781, 9.143, 18.666], [8.596, 10.167, 22.577], [4.92, 1.117, 18.472], [6.855, 4.874, 24.544], [5.106, 4.918, 22.582], [5.108, 0.917, 24.162], [9.96, 7.945, 17.279], [4.993, 4.971, 20.552], [3.285, 8.956, 20.857], [3.357, 2.062, 24.588], [-0.142, 3.503, 23.063], [6.049, 2.562, 14.524], [1.48, 5.004, 20.546], [1.605, 4.914, 22.58], [4.967, 9.06, 18.78], [3.359, 8.752, 23.06], [1.608, 2.388, 22.771], [5.107, 7.639, 22.777], [1.604, 10.163, 22.575], [3.369, 7.578, 19.216], [8.718, 4.788, 20.404], [-0.145, 10.122, 24.528], [-0.142, 7.314, 24.588], [6.759, 8.98, 20.854], [-0.154, 6.171, 20.69], [-0.142, 8.751, 23.059], [1.689, 3.654, 19.009], [6.857, 3.508, 23.066], [8.563, 10.491, 20.496], [6.858, 7.316, 24.591], [3.358, 3.503, 23.062], [8.92, 3.599, 18.861], [5.149, 5.064, 17.132], [-0.141, 2.063, 24.588], [8.606, 6.168, 24.166], [5.109, 2.39, 22.777], [-0.104, 3.695, 21.026], [8.996, 9.605, 16.786], [5.108, 6.167, 24.166], [8.607, 2.391, 22.774], [-0.144, 4.872, 24.534], [6.446, 6.507, 17.283], [10.119, 7.62, 19.242], [4.163, 2.316, 13.768], [1.607, 7.637, 22.773], [3.156, 6.212, 20.623], [6.857, 8.757, 23.063], [3.251, 1.402, 13.726], [1.882, 4.938, 17.311], [3.224, 1.025, 20.319], [9.467, 0.945, 17.384], [10.03, 10.399, 13.853], [1.936, 10.205, 16.857], [0.342, 3.894, 16.75], [8.101, 2.514, 14.281], [3.399, 3.653, 16.98], [1.392, 6.382, 18.748], [1.866, 1.387, 17.856], [2.557, 1.029, 14.653], [9.097, 3.144, 12.436], [3.496, 6.292, 17.34], [6.026, 4.031, 12.363], [9.145, 2.524, 13.592], [6.21, 1.39, 12.16], [8.522, 9.726, 14.84], [6.895, 0.985, 20.36], [3.438, 2.49, 18.783], [5.834, 4.149, 15.52], [8.304, 6.583, 19.405], [1.585, 10.326, 20.436], [5.294, 10.3, 17.024]]}, "run_times": ["melt and quench of 2 cells with the learned potential PET-MAD, 64 runs (168 atoms): 2,251 to 5,944 s each on 4 vCPUs (AMD EPYC, Intel Xeon).", "r²SCAN relaxation, 119 runs (168 atoms): 182 to 920 s each on 16 vCPUs (AMD EPYC, Intel Xeon).", "HSE06 single point, 4 runs (168 atoms): 528 to 928 s each on 16 vCPUs (AMD EPYC, Intel Xeon)."]}